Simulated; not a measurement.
{"material": "Zr(0001) on KBr(110) (rock salt structure)", "family": "metal films on oxides and halides", "design": {"metal": "Zr(0001)", "substrate": "KBr(110)"}, "interface": "Zr(0001) on KBr(110) (rock salt structure)", "metal_structure": "hcp", "model": "A clean film on a clean face, at 0 K. It is strained to a common cell with at least six of its atoms to a layer, and never to a smaller one or a multiple of that, even where the two lattices match, so it usually meets the face at many different sites. The work of adhesion is the work to part them, or twice the metal's surface energy if that is less. The contact angle follows from it by the Young–Dupré equation.", "method": "r²SCAN+rVV10 with PAW at 450 eV, in the DFT code. The learned potential PET-MAD searched for the face's reconstruction and the film's placing, and DFT relaxed the lowest that it found, with the ceramic's lower half held and the film's outer layers rigid. There is no dipole correction. Each material's crystal and surface energy, and an insulator's band edges, were calculated once beforehand, and aren't among this design's timed runs.", "check_against_measurements": {"summary": "The work of adhesion was compared with published wetting, mostly read at second hand (Harding 1970, Ogino 1973, Li 1992, Gladkikh 2015, and others). Nearly all is of liquid drops, whose works were divided by 0.78, the median ratio of the liquids' measured tensions to the calculated surface energies. On 46 pairs, changes were 0.73 J/m² off, against 0.84 for predicting none, but changes of substrate alone were no better than predicting none, and Fe, Co and Ni on silica came out about 1 J/m² too low. So the least change is supported only for a change of metal. A single contact angle, fitted to all pairs, does better, at 0.60. Pairs that reacted in the laboratory were left out, though some are allowed here, such as Ti on MgO. The angle was not scored, and the height and the barrier are unchecked. Three pairs that were found later, on Y₂O₃ and BaTiO₃, were missed by 0.4 to 0.6 J/m², and leave those figures nearly as they are. Only 16 of the listed crystals were compared, so the rest are unchecked, as are films of Sb, Bi and compounds.", "properties": {"work of adhesion": {"bar": "missed, with an error in a change of 0.73 J/m² where at most 0.45 was allowed, and 73% of signs right where 80% were needed", "least_change_taken_as_resolved": "0.8 J/m²"}}, "failed": {"a work of adhesion's change between two substrates": "an error in a change of 0.68 J/m², against a bar of 0.45 and 0.60 for predicting no change"}}, "warnings": ["A barrier below about 1 eV may be no barrier at all, since r²SCAN's Fermi level stops near its own conduction edge, which lies up to 0.8 eV below HSE06's."], "work_of_adhesion_J_per_m2": 0.65, "work_to_part_J_per_m2": 0.65, "work_to_part_before_sides_relax_J_per_m2": 0.91, "work_to_part_by_PET_MAD_J_per_m2": 0.51, "given_back_as_sides_relax_J_per_m2": {"film": 0.07, "ceramic": 0.19}, "contact_angle_degrees": 132, "metal_surface_energy_J_per_m2": 1.95, "ceramic_surface_energy_mean_of_both_faces_J_per_m2": 0.32, "first_layer_above_highest_ceramic_atom_angstrom": 2.27, "first_layer_to_nearest_ceramic_atom": {"Zr–Br": {"least_angstrom": 2.86, "mean_angstrom": 3.4, "film_atoms": 10, "film_atoms_near_the_least": 6, "near_means_within_angstrom": 0.35}, "Zr–K": {"least_angstrom": 3.5, "mean_angstrom": 4.01, "film_atoms": 10, "film_atoms_near_the_least": 3, "near_means_within_angstrom": 0.35}}, "in_the_top_angstrom_of_a_cell_of_the_bare_face": "1 Br and 1 K", "area_angstrom2": 90.6, "film_principal_strains": [0.0615, -0.057], "angle_as_laid_between_film_shortest_in_plane_bond_and_face_shortest_repeat_degrees": 25.2, "k_mesh": [4, 2, 1], "electron_barrier_with_HSE06_edges_eV": 0.84, "ceramic_HSE06_gap_on_its_mesh_eV": 5.69, "barrier_range_over_the_middle_atoms_eV": 1.26, "barrier_definition": "The bulk's HSE06 conduction edge, lined up on the electrostatic potential at the slab's middle atoms, less the slab's r²SCAN+rVV10 Fermi level. The range is the span of those atoms' line-ups. That span is between single sites of a thin, relaxed slab, and isn't the mean's error. In 173 test designs the innermost atoms alone moved the mean by at most about 0.25 eV.", "bulk_HSE06_and_r2SCAN_edges_seconds_on_16_CPUs": 6, "crystals": ["KBr is indexed in Fm-3m, with a = 6.537 Å, as DFT relaxed it. It started from the Crystallography Open Database's entry 9008650, which PET-MAD relaxed first."], "structure_relaxed_by_PET_MAD": {"cell_angstrom": [[0.0, 6.537, 0.0], [-13.866, 0.0, 0.0], [0.0, 0.0, 28.919]], "elements": ["Br", "Br", "Br", "K", "K", "K", "Br", "Br", "Br", "K", "K", "K", "Br", "Br", "Br", "K", "K", "K", "Br", "Br", "Br", "K", "K", "K", "Zr", "Zr", "Zr", "Zr", "Zr", "Zr", "Zr", "Zr", "Zr", "Zr", "Zr", "Zr", "Zr", "Zr", "Zr", "Zr", "Zr", "Zr", "Zr", "Zr", "Zr", "Zr", "Zr", "Zr", "Zr", "Zr", "Zr", "Zr", "Zr", "Zr", "Zr", "Zr", "Zr", "Zr", "Zr", "Zr", "Zr", "Zr", "Zr", "Zr"], "positions_angstrom": [[-9.24, 3.266, 5.5], [-4.618, 3.266, 5.5], [-13.862, 3.266, 5.5], [-9.247, 6.532, 5.529], [-4.625, 6.532, 5.529], [-0.003, 6.532, 5.529], [-6.933, 0.0, 7.754], [-2.311, 0.0, 7.754], [-11.555, 0.0, 7.754], [-6.933, 3.268, 7.754], [-2.311, 3.268, 7.754], [-11.555, 3.268, 7.754], [-9.284, 3.252, 10.157], [-4.555, 3.193, 10.124], [0.018, 3.31, 10.151], [-9.174, -0.004, 10.134], [-4.648, -0.072, 10.102], [0.002, 0.044, 10.009], [-6.866, 6.343, 12.427], [-2.936, 6.454, 13.405], [-11.143, 6.954, 13.493], [-6.867, 3.078, 12.408], [-2.267, 3.149, 12.409], [-11.554, 3.55, 12.44], [-3.947, 11.358, 15.661], [-3.728, 8.262, 15.688], [-6.712, 6.045, 15.316], [-6.51, 9.368, 15.946], [-9.229, 7.43, 15.673], [-12.206, 5.406, 15.735], [-9.263, 10.665, 15.83], [-12.121, 8.806, 15.797], [-1.036, 6.891, 15.609], [-0.956, 10.015, 15.849], [-1.945, 11.877, 18.09], [-1.918, 8.527, 18.236], [-4.744, 6.677, 18.064], [-4.635, 9.889, 18.256], [-7.499, 7.899, 18.283], [-10.273, 5.932, 18.134], [-7.42, 11.256, 18.191], [-10.227, 9.168, 18.215], [-13.056, 7.244, 18.161], [-13.0, 10.515, 18.289], [-3.813, 11.395, 20.85], [-3.813, 8.127, 20.85], [-6.586, 6.166, 20.85], [-6.586, 9.434, 20.85], [-9.36, 7.473, 20.85], [-12.133, 5.512, 20.85], [-9.36, 10.741, 20.85], [-12.133, 8.78, 20.85], [-1.04, 6.819, 20.85], [-1.04, 10.088, 20.85], [-1.964, 11.613, 23.419], [-1.964, 8.345, 23.419], [-4.737, 6.384, 23.419], [-4.737, 9.652, 23.419], [-7.511, 7.691, 23.419], [-10.284, 5.73, 23.419], [-7.511, 10.959, 23.419], [-10.284, 8.998, 23.419], [-13.057, 7.037, 23.419], [-13.057, 10.306, 23.419]]}, "structure_relaxed_by_DFT": {"cell_angstrom": [[0.0, 6.537, 0.0], [-13.866, 0.0, 0.0], [0.0, 0.0, 28.919]], "elements": ["Br", "Br", "Br", "K", "K", "K", "Br", "Br", "Br", "K", "K", "K", "Br", "Br", "Br", "K", "K", "K", "Br", "Br", "Br", "K", "K", "K", "Zr", "Zr", "Zr", "Zr", "Zr", "Zr", "Zr", "Zr", "Zr", "Zr", "Zr", "Zr", "Zr", "Zr", "Zr", "Zr", "Zr", "Zr", "Zr", "Zr", "Zr", "Zr", "Zr", "Zr", "Zr", "Zr", "Zr", "Zr", "Zr", "Zr", "Zr", "Zr", "Zr", "Zr", "Zr", "Zr", "Zr", "Zr", "Zr", "Zr"], "positions_angstrom": [[-9.24, 3.266, 5.5], [-4.618, 3.266, 5.5], [-13.862, 3.266, 5.5], [-9.247, 6.532, 5.529], [-4.625, 6.532, 5.529], [-0.003, 6.532, 5.529], [-6.933, 0.0, 7.754], [-2.311, 0.0, 7.754], [-11.555, 0.0, 7.754], [-6.933, 3.268, 7.754], [-2.311, 3.268, 7.754], [-11.555, 3.268, 7.754], [-9.275, 3.278, 10.109], [-4.557, 3.219, 10.086], [0.005, 3.28, 10.106], [-9.205, 0.012, 10.183], [-4.63, -0.049, 10.152], [0.002, 0.012, 10.146], [-6.89, 6.452, 12.399], [-2.953, 6.478, 13.35], [-10.883, 6.704, 13.396], [-6.881, 3.183, 12.388], [-2.301, 3.22, 12.414], [-11.543, 3.345, 12.415], [-3.952, 11.398, 15.649], [-3.878, 8.295, 15.701], [-6.58, 6.448, 15.244], [-6.538, 9.615, 15.874], [-9.194, 7.588, 15.631], [-12.212, 5.393, 15.656], [-9.265, 10.78, 15.81], [-12.162, 8.736, 15.806], [-1.006, 6.889, 15.533], [-0.989, 10.034, 15.798], [-2.017, 11.918, 18.016], [-1.996, 8.504, 18.142], [-4.824, 6.678, 18.021], [-4.664, 9.94, 18.248], [-7.518, 7.996, 18.149], [-10.36, 6.04, 18.038], [-7.429, 11.466, 18.039], [-10.296, 9.187, 18.138], [-13.167, 7.205, 18.126], [-13.042, 10.554, 18.208], [-3.817, 11.344, 20.75], [-3.817, 8.075, 20.75], [-6.591, 6.114, 20.75], [-6.591, 9.383, 20.75], [-9.364, 7.422, 20.75], [-12.137, 5.461, 20.75], [-9.364, 10.69, 20.75], [-12.137, 8.729, 20.75], [-1.044, 6.768, 20.75], [-1.044, 10.036, 20.75], [-1.969, 11.562, 23.319], [-1.969, 8.293, 23.319], [-4.742, 6.332, 23.319], [-4.742, 9.601, 23.319], [-7.515, 7.64, 23.319], [-10.288, 5.679, 23.319], [-7.515, 10.908, 23.319], [-10.288, 8.947, 23.319], [-13.062, 6.986, 23.319], [-13.062, 10.254, 23.319]]}, "notes_on_the_results": {"warnings": ["The ceramic's top, from which the height is taken, is at its highest Br, and 0.95 Å above the bare face's. Of the atoms in its outer 1 Å, 2 of 3 Br have risen by 0.93 to 0.95 Å and 2 of 3 K have risen by 0.10 to 0.11 Å. The rest have kept their heights within 0.1 Å."]}, "run_times": ["search of a film's placings with PET-MAD (64 atoms): 50 s on 16 vCPUs (AMD EPYC).", "r²SCAN+rVV10 relaxation of a slab, 5 runs (24 to 64 atoms): 31 to 339 s each on 16 vCPUs (AMD EPYC).", "r²SCAN+rVV10 levels of a slab (64 atoms): 69 s on 16 vCPUs (AMD EPYC)."]}